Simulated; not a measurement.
{"formula": "Rb2SnTe5", "space_group": "I4/mcm", "property": "surface energy and band edges", "of": {"face": "(1 1 0)", "terminations": ["half a plane of Rb, with Te at 0.90 Å beneath it as cut", "half a plane of Rb, with Te at 0.90 Å beneath it as cut"]}, "method": {"name": "r²SCAN+rVV10 on a slab, with HSE06 for the band edges that are marked so", "program": "dft", "known_error": "In our tests on ten faces, ionisation energies were on average 0.4 eV off in HSE06 and 0.8 in r²SCAN, and up to 1.1 and 1.7 too low (MgO), and seven faces' affinities 0.3 and 0.4 eV off on average, and up to 0.9 and 1.2; the surface energy is untested."}, "notes": ["The cut leaves half of one plane on each side, and a face that ends in a whole plane can have very different values.", "The cut breaks 21.0 Rb–Te (3.65 to 4.34 Å) bonds per nm², for the two new faces together.", "The slab's two sides end in the same planes, but their atoms may lie differently, so its energy and stress are their means, and any pair of numbers has one for each.", "The slab is bare and stoichiometric. A learned potential (PET-OMat) chose its cut and starting positions, from which r²SCAN+rVV10 relaxed it, with its middle held. A reconstruction may have been missed.", "The values leave out spin–orbit coupling.", "The remaining notes are on the crystal's structure and ground state.", "Without spin–orbit coupling, a narrow gap in r²SCAN+rVV10 of a compound of Sb, Te, Hg or Tl can be too wide as well as too narrow."], "structure": {"cell": {"a": 8.676, "c": 15.517}, "sites": [["Rb", "4a", 0, 0, 0.25], ["Rb", "4c", 0, 0, 0], ["Sn", "4b", 0, 0.5, 0.25], ["Te", "4d", 0, 0.5, 0], ["Te", "16l", 0.1769, 0.6769, 0.1369]], "relaxed_in": "r²SCAN+rVV10", "starting_structure": "a calculated one from the Materials Project", "slab": {"atoms": 48, "thickness_A": 18.4, "surface_cell": {"a": 9.89, "b": 9.89, "gamma": 103.3}}}, "values": {"mean_surface_energy_J_per_m2": 0.3, "ionisation_energy_eV": [3.01, 3.41], "electron_affinity_eV": [2.21, 2.6], "ionisation_energy_hse06_eV": [3.15, 3.51], "electron_affinity_hse06_eV": [2.06, 2.43], "mean_tensile_surface_stress_averaged_over_directions_N_per_m": 0.1, "outer_atoms_move_out_from_slab_middle_A": [{"Rb": -0.1}, {"Rb": -0.53}]}, "ground_state": {"method": "r²SCAN+rVV10", "program": "dft", "energy_above_hull_meV_per_atom": 0, "magnetic_order": "none"}, "notes_on_the_results": {"notes": ["Another cut of this face gives 0.33 J/m².", "The remaining notes are on the crystal's structure and ground state.", "The crystal's relaxation began in space group I4cm with 16 atoms in the primitive cell, and ended within 0.03 Å of the higher symmetry of space group I4/mcm."]}, "run_times": {"this_property": ["The learned potential PET-OMat, first guess at the structure, which DFT may not use (16 atoms): 11 s on 4 vCPUs (Intel Xeon).", "The learned potential PET-OMat, screening and relaxations of candidate slabs, 3 runs (at most 128 atoms): from 51 s (1 face) to 9.7 min (12 faces) on 16 vCPUs, summing to 12 min.", "r²SCAN+rVV10 relaxation in a fixed cell, 11 runs (cell with vacuum): from 51 s (32 atoms, 9 k-points, 6 steps) to 6.4 min (64 atoms, 6 k-points, 17 steps) on 16 vCPUs (AMD EPYC), summing to 28 min.", "r²SCAN+rVV10 single point, 22 runs: from 15 s (32 atoms, 4 k-points, cell with vacuum) to 5.6 min (48 atoms, 42 k-points, cell with vacuum) on 16 vCPUs, summing to 30 min.", "r²SCAN+rVV10 single point, 3 runs (16 atoms): from 28 s (64 k-points) to 52 s (60 k-points) on 4 vCPUs, summing to 1.9 min.", "r²SCAN+rVV10 single point with band energies, 5 runs (cell with vacuum): from 1.9 min (48 atoms, 9 k-points, bands at 14 k-points) to 8.9 min (96 atoms, 8 k-points, bands at 17 k-points) on 16 vCPUs, summing to 22 min.", "r²SCAN+rVV10 single point with band energies, 2 runs (16 atoms, bands at 1 k-point): 17 s (3×3×3 k-mesh) and 18 s (32 k-points) on 4 vCPUs (AMD EPYC).", "HSE06 single point with band energies (16 atoms, 3×3×3 k-mesh, bands at 5 k-points): 49 s on 16 vCPUs (AMD EPYC).", "HSE06 single point, 5 runs (cell with vacuum): from 94 s (32 atoms, 4 k-points) to 4.4 min (48 atoms, 4 k-points) on 16 vCPUs (AMD EPYC), summing to 14 min.", "Together these used 29 vCPU-hours.", "These runs were for 6 cuts of its faces together."]}}